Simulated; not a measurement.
{"formula": "Y8Ag2In", "space_group": "C2/m", "property": "electric field gradients and quadrupole couplings", "method": {"name": "r²SCAN", "program": "dft", "known_error": "In our tests on 74 crystals, none a known magnet or with a U, 83 quadrupole couplings lay typically 10% from the measured ones, but small ones can be far off, and in four salts with nearly degenerate d orbitals Fe's Mössbauer splittings were mostly 1.6 to 3 times too large."}, "notes": ["The gradients are for atoms at rest. Vzz is the tensor's principal value of largest size. A coupling is the size of eQVzz/h, for the isotope's tabulated quadrupole moment Q (Stone, IAEA, INDC(NDS)-0833, 2021). A site's number counts its element's sites in the structure's order.", "Spin–orbit coupling is left out, which can move the gradients at and beside In. In our tests it moved some heavy elements' by next to nothing, and Bi's in Bi₂Se₃ by over half.", "The gradients are those of the magnetic state, whose order, uneven filling of the orbitals or slight distortion can give a site a gradient or an asymmetry that the structure's symmetry forbids. Where it makes a site's atoms differ, the largest is given. An NQR line leaves out the hyperfine field of that order, which would split it."], "caution": "Some of these results are doubtful; see the notes after them.", "structure": {"cell": {"a": 17.966, "b": 5.251, "c": 7.116, "beta": 108.63}, "sites": [["Y", "4i", 0.0939, 0, 0.4662], ["Y", "4i", 0.1734, 0, 0.9788], ["Y", "4i", 0.3058, 0, 0.687], ["Y", "4i", 0.469, 0, 0.2257], ["Ag", "4i", 0.3179, 0, 0.2936], ["In", "2a", 0, 0, 0]], "relaxed_in": "r²SCAN", "starting_structure": "a calculated one from the Alexandria database"}, "values": {"sites": {"Y1": {"Vzz_1e21_V_per_m2": 2.08, "asymmetry": 0.2}, "Y2": {"Vzz_1e21_V_per_m2": -2.79, "asymmetry": 0.07}, "Y3": {"Vzz_1e21_V_per_m2": 2.81, "asymmetry": 0.57}, "Y4": {"Vzz_1e21_V_per_m2": -2.09, "asymmetry": 0.47}, "Ag": {"Vzz_1e21_V_per_m2": -10.2, "asymmetry": 0.3}, "In": {"Vzz_1e21_V_per_m2": 3.71, "asymmetry": 0.68, "Vzz_axis": "at 39° to its shortest bond (to Y)", "isotope": "115In", "quadrupole_coupling_size_MHz": 69.2, "highest_NQR_line_MHz": 11.1}}}, "ground_state": {"method": "r²SCAN", "program": "dft", "energy_above_hull_meV_per_atom": 33, "magnetic_order": "ferromagnetic", "kind_of_order_is_decided_in_this_method": false}, "notes_on_the_results": {"notes": ["By Löwdin's projections, In's p orbital along the axis of Vzz holds 0.92 electrons, and the two across it 0.95 each on average. These counts move charge from anions to cations, so they compare only between sites with like neighbours, and to about 0.03 electron. In our tests an imbalance of under 0.2 electron followed the gradient poorly.", "At Y1, Y2, Y3, Y4 and Ag, a coarser mesh of k-points may change the gradient by up to a quarter, or by 0.04 × 10²¹ V/m² where it is small.", "The remaining notes are on the crystal's structure and ground state.", "The crystal's relaxation moved far from the starting structure.", "The magnetic order is undecided, since the lowest states are too close to rank with confidence. DFT often gives a metal weak moments that the real one lacks, so this one's may not be real."]}, "run_times": {"this_property": ["r²SCAN single point with electric field gradients, 2 runs (11 atoms, spin-polarised): 45 s (315 k-points) and 2.0 min (648 k-points) on 16 vCPUs (AMD EPYC).", "r²SCAN single point (11 atoms, 360 k-points, spin-polarised): 81 s on 16 vCPUs (AMD EPYC).", "Together these used 65 vCPU-minutes."]}}